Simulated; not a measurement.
{"formula": "OsSbSe", "space_group": "P2_1/c", "property": "point defect", "of": {"defect": "Br on Se's site"}, "method": {"name": "DD-RSH-CAM supercell at one k-point, with the atoms held where r²SCAN left them after a search in PBEsol, and corrected for its size", "program": "VASP 6.6.1, with our DFT code for the band gap and the permittivities, and pydefect 0.10.1 for the correction", "known_error": "Seventeen donors' levels were 0.19 eV from measured ones on average, but the six deeper than 0.1 eV were 0.4 off and the worst 1.7."}, "notes": ["Charges from +1 to −3 were calculated, in a supercell of 48 atoms whose images lie 9.5 Å apart. There, at one mean-value k-point, away from Γ, VASP relaxed 19 defect structures with PBEsol, and then, with r²SCAN, the best at each charge that the defect held. A relaxation stops, often at its first step in the second functional, once it is predicted to gain under 4 meV more in the first or 8 meV in the second, and that gain is counted. One that runs out of steps may have up to 50 meV left. The size correction (after Kumagai and Oba) uses a static permittivity of 24 to 26 by axis.", "Only the nearest neighbours are listed, so longer bonds may be left out.", "The remaining notes are on the crystal's structure and ground state.", "The gap in r²SCAN is typically 20 to 30% too narrow, by our tests.", "With spin–orbit coupling a gap in r²SCAN is usually too narrow, so it needn't be nearer the real one than the gap without."], "caution": "Some of these results are doubtful; see the notes after them.", "structure": {"cell": {"a": 6.414, "b": 6.338, "c": 6.454, "beta": 112.8}, "sites": [["Os", "4e", 0.2131, 0.0053, 0.2001], ["Sb", "4e", 0.3553, 0.635, 0.121], ["Se", "4e", 0.1502, 0.1331, 0.8175]], "relaxed_in": "r²SCAN", "starting_structure": "a calculated one from the Materials Project"}, "values": {"host_band_gap_eV": 1.62, "stable_charges": null, "transition_levels": [{"charges": "+1/0", "above_valence_band_eV": 0.9, "below_conduction_band_eV": 0.72}, {"charges": "0/-1", "above_valence_band_eV": 1.06, "below_conduction_band_eV": 0.57}, {"charges": "-1/-3", "above_valence_band_eV": null, "below_conduction_band_eV": null}]}, "ground_state": {"method": "r²SCAN", "program": "our DFT code", "energy_above_hull_meV_per_atom": 0, "magnetic_order": "none"}, "notes_on_the_results": {"notes": ["VASP then ran DD-RSH-CAM on four of the defect's structures and on the perfect cell, with the atoms held. Those are the states that were stable in r²SCAN or might become so, and the hybrid hasn't tested any other charge. The valence-band top is the perfect cell's highest level, moved by r²SCAN's step from its k-point to the true top, and the gap of 1.6 eV is DD-RSH-CAM's by our DFT code. These values leave out spin–orbit coupling, which narrows the ground state's gap by 0.12 eV. DD-RSH-CAM's share of exact exchange falls from 100% at short range to 6% at long range, which is the inverse of the crystal's electronic permittivity, and is half way between at 0.3 Å. Where a band edge is made of d levels whose shell isn't full, DD-RSH-CAM's gap can be far too wide: by 1 to 3 eV in the monoxides from MnO to NiO (Liu et al., 2020, J. Phys.: Condens. Matter 32, 015502). In our tests it is 0.7 eV too wide in TiO₂, whose shell is empty, and in LiCoO₂, whose cobalt has no moment, it is 6.5 eV where HSE06 gives 4.2.", "The study in r²SCAN has these doubts. At a charge of −3, but for the move of the conduction-band bottom to HSE06's, electrons are bound hardly more deeply than in the perfect crystal, if at all, and may lie on the host. So that charge isn't counted. Whether a charge more negative than −1 is stable isn't known, since that turns on an energy that this method can't give. The hybrid ran only on its structures, so a level beside a charge of −3 isn't settled here either.", "As the Fermi level rises through the gap, the defect's charge seems to go from +1 to 0, then −1, then −3. (+1/0) lies 0.90 eV above the valence-band top and 0.72 eV below the conduction-band bottom. (0/−1) lies 1.06 eV above the valence-band top and 0.57 eV below the conduction-band bottom. (−1/−3) isn't settled, and came out 1.40 eV above the valence-band top and 0.22 eV below the conduction-band bottom. It takes more than one electron at once, and there the charge −2 lies at most 0.22 eV higher (which is what a free electron adds to the charge of −1), so the size of any negative U isn't known.", "Counting from the valence-band top, the study from r²SCAN's energies, in HSE06's gap of 1.8 eV, has (+1/0) at 1.11 eV; (0/−1) at 1.26 eV; (−1/−3) at 1.62 eV. That puts (+1/0) 0.68 eV, (0/−1) 0.53 eV and (−1/−3) 0.17 eV below HSE06's conduction-band bottom. Not all of that study's levels are settled.", "At a charge of +1, it has 3 Os at 2.47 to 2.52 Å and 1 Sb at 2.89 Å, where Se had 3 Os at 2.45 to 2.50 Å and 1 Sb at 2.74 Å. At a charge of 0, with one unpaired electron and 65% of the atoms' spin on two Os, it has 3 Os at 2.55 to 2.60 Å and 1 Sb at 2.85 Å, where Se had 3 Os at 2.45 to 2.50 Å and 1 Sb at 2.74 Å. At a charge of −1, it has 3 Os at 2.58 to 2.68 Å and 1 Sb at 2.83 Å, where Se had 3 Os at 2.45 to 2.50 Å and 1 Sb at 2.74 Å. At a charge of −3, it has 3 Os at 2.58 to 2.70 Å and 1 Sb at 2.87 Å, where Se had 3 Os at 2.45 to 2.50 Å and 1 Sb at 2.74 Å.", "This method has missed carriers that trap themselves on low-spin Co in its oxides, so it may miss one on Os here, and a level near a band edge may in truth be deeper. That near the conduction-band bottom, and at so high a charge, (−1/−3) may not lie in the gap at all, given the error of the correction for the cell's size.", "The charge 0 is stable by only 0.08 eV, which is within this method's error, so it may not be stable at all."]}, "run_times": {"this_property": ["Our DFT code, r²SCAN DFPT permittivity and Born charges with their ground state (12 atoms, 96 k-points, further k-points of its own for the field's response): 62 s on 16 vCPUs (AMD EPYC).", "Our DFT code, RPA@r²SCAN dielectric matrix at one q-point with its ground state (12 atoms, 4 k-points, 1,009 empty bands, 150 eV screening cutoff): 23 s on 16 vCPUs (AMD EPYC).", "Our DFT code, DD-RSH-CAM single point (12 atoms, 72 k-points): 3.2 min on 16 vCPUs (Intel Xeon).", "Our DFT code, DD-RSH-CAM's screened stand-in single point with band energies (12 atoms, 72 k-points, bands at 7 k-points): 7.2 min on 16 vCPUs (Intel Xeon).", "Our DFT code, r²SCAN single point (12 atoms, 40 k-points): 10 s on 4 vCPUs (Intel Xeon).", "Our DFT code, HSE06 single point with band energies (12 atoms, 72 k-points, bands at 7 k-points): 4.8 min on 16 vCPUs (Intel Xeon).", "Our DFT code, r²SCAN single point with band energies (12 atoms, 80 k-points, bands at 4 k-points): 17 s on 4 vCPUs (Intel Xeon).", "Our DFT code, r²SCAN DFPT Γ-point phonons, permittivity and Born charges with their ground state (12 atoms, 96 k-points, further k-points of its own for the field's response): 1.8 min on 16 vCPUs (Intel Xeon).", "pydefect, finite-size charge corrections, 24 runs: 2 to 3 s each on 4 vCPUs (AMD EPYC), summing to 58 s.", "Its runs, timed or not, include those on the perfect crystal, and the semilocal search for the defect's structures."]}}